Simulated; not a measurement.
{"formula": "Sr3AlAs3", "space_group": "Cmce", "property": "vacancy", "of": {"defect": "As vacancy", "site": ["As", "8f", 0, 0.2096, 0.3976], "charge": 0}, "method": {"name": "r²SCAN+rVV10 supercell, relaxed in a fixed cell", "program": "dft", "known_error": "In 25 pure metals the vacancy's energy was 0.3 eV from the measured one on average and up to 1.1 eV off, and five vacancies other than O's in compounds with a gap were 0.2 to 1.1 eV too low; no alloy or metallic compound was checked, and of magnetic compounds only two oxides, whose O vacancies were 0.3 and 0.9 eV too high."}, "notes": ["It is in a supercell of 84 atoms that repeats every 12.7 Å.", "In the compound the chemical potential of As is at most its element's, and wherever it is lower, the vacancy costs less by as much.", "This functional tends to spread electrons that may really be localised, with a distortion and a deep level, and no starting structure was made to localise a single one.", "Only the neutral defect was calculated, though in a crystal with a gap a charged one may cost less.", "An element's sites are numbered in the order in which the structure lists them.", "The remaining notes are on the crystal's structure and ground state.", "The gap in r²SCAN+rVV10 is typically 20 to 30% too narrow, by our tests."], "caution": "Some of these results are doubtful; see the notes after them.", "structure": {"cell": {"a": 19.129, "b": 6.564, "c": 12.688}, "sites": [["Sr", "8f", 0, 0.174, 0.1512], ["Sr", "16g", 0.1769, 0.1877, 0.8687], ["Al", "8d", 0.4153, 0, 0], ["As", "8f", 0, 0.2096, 0.3976], ["As", "16g", 0.1586, 0.2042, 0.6201]], "relaxed_in": "r²SCAN+rVV10", "starting_structure": "a measured one from the Crystallography Open Database"}, "values": {"formation_energy_with_its_atom_put_in_its_element_eV": 3.65, "the_same_with_no_atom_moved_eV": 3.89, "element_as": "grey As (space group R-3m)", "change_of_net_moment_muB": null}, "ground_state": {"method": "r²SCAN+rVV10", "program": "dft", "energy_above_hull_meV_per_atom": 0, "magnetic_order": "none"}, "notes_on_the_results": {"notes": ["Of the sites that DFT relaxed, the cheapest is As1.", "Relaxing moves the nearest atoms: 2 Al by 0.16 Å inwards.", "It has no moment in this cell, where both spins share an odd number of electrons equally, though a lone vacancy would have at least one unpaired. The crystal's gap in r²SCAN+rVV10 is 1.27 eV, and the vacancy leaves 1.0 electrons in the conduction band or near it. Electrons or holes crowd the band of so small a cell, and an estimate of that, 0.21 eV, has been taken off the energy. Even so, the vacancy's energy can lie 0.5 eV from a lone one's.", "A learned potential (PET-OMat) gave DFT its first guesses, and found no other low minimum by pushing the atoms around this vacancy. Also relaxed: As2, 0.06 eV higher (its largest move is Al's 0.22 Å and its highest filled level lies about 1.5 eV above the valence band).", "The remaining notes are on the crystal's structure and ground state.", "Learned potentials relaxed some other structures of this formula and put them higher, and DFT didn't calculate them, so one may still be lower."]}, "run_times": {"this_property": ["The learned potential PET-OMat, relaxations of a supercell with a vacancy (83 atoms, 2 defect positions): 52 s on 16 vCPUs (AMD EPYC).", "r²SCAN+rVV10 relaxation in a fixed cell, 3 runs (2 k-points): from 24 s (84 atoms, 4 steps) to 29 s (83 atoms, 4 steps) on 16 vCPUs (AMD EPYC), summing to 82 s.", "r²SCAN+rVV10 single point, 9 runs: from 12 s (28 atoms, 24 k-points) to 63 s (83 atoms, 2 k-points, spin-polarised) on 16 vCPUs (AMD EPYC), summing to 6.2 min.", "r²SCAN+rVV10 single point (28 atoms, 6 k-points): 21 s on 4 vCPUs (AMD EPYC).", "Together these used 2.3 vCPU-hours.", "Its runs, timed or not, include those on the perfect crystal, but not any shared ones behind its element's energy."]}}